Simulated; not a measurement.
{"formula": "Sm4GaSbS9", "space_group": "Aea2", "property": "relaxed structure and ground state", "method": {"name": "PBE", "program": "our DFT code", "in_general": "The crystal is relaxed with density functional theory in our DFT code, a plane-wave PAW code, using PBE, a GGA functional, with spin. DFT starts from a learned potential's guess (PET-MAD or PET-OMat) where that lies near the starting structure, and from the starting structure too where the guess goes far. A few collinear magnetic orders are tried wherever a moment survives, and the relaxation keeps the starting symmetry unless such an order lowers it. All this is at 0 K, for perfectly ordered crystals, without zero-point energy, spin–orbit coupling, a Hubbard U or long-range dispersion forces.", "caveats": ["Sm's empty 4f level may really lie below the conduction band, and narrow the gap.", "Holding 4f in the core can leave false steps in formation energy against La and Lu, which keep it in the valence. We haven't measured them in PBE. A frozen 4f shell overstates the lanthanides' contraction. In our r²SCAN tests against measured cells, insulators' volumes were typically 2% too large with Pr or Nd and 1 to 2% too small with Dy to Tm, against 0.5% too large with Y, La or Lu.", "Our PAW files hold the 4f electrons of Sm in the core, as those of a trivalent ion, so its 4f moments and levels are left out unless a method treats that shell by name."]}, "notes": ["Sm is calculated as trivalent, with its 4f electrons held in the core, so their moment and levels are left out. Its PAW file is pslibrary's, regenerated by Quantum ESPRESSO 7.5's atomic code with an added f projector that was set by agreement with VASP.", "Holding 4f in the core can leave false steps in formation energy against La and Lu, which keep it in the valence. We haven't measured them in PBE. A frozen 4f shell overstates the lanthanides' contraction. In our r²SCAN tests against measured cells, insulators' volumes were typically 2% too large with Pr or Nd and 1 to 2% too small with Dy to Tm, against 0.5% too large with Y, La or Lu. Sm's empty 4f level may really lie below the conduction band, and narrow the gap."], "values": {"volume_Å3_per_atom": 23.3, "density_g_per_cm3": 5.14, "formation_energy_eV_per_atom": -1.557, "band_gap_eV": 2.18, "least_direct_gap_eV": 2.22, "magnetic_order_without_4f_moments": "none"}, "structure": {"cell": {"a": 13.737, "b": 14.103, "c": 14.433}, "sites": [["Sm", "8b", 0.0996, 0.173, 0], ["Sm", "8b", 0.1047, 0.1101, 0.4518], ["Sm", "8b", 0.1845, 0.1656, 0.7188], ["Sm", "8b", 0.1868, 0.3911, 0.4913], ["Ga", "8b", 0.0915, 0.3947, 0.2283], ["Sb", "8b", 0.1126, 0.419, 0.7662], ["S", "4a", 0, 0, 0.0056], ["S", "4a", 0, 0, 0.638], ["S", "8b", 0.0101, 0.1944, 0.8203], ["S", "8b", 0.0698, 0.2539, 0.5761], ["S", "8b", 0.0816, 0.0921, 0.2562], ["S", "8b", 0.0999, 0.4086, 0.9376], ["S", "8b", 0.1891, 0.3023, 0.1334], ["S", "8b", 0.1989, 0.4859, 0.3149], ["S", "8b", 0.2454, 0.2332, 0.3861], ["S", "8b", 0.2464, 0.0583, 0.0711]], "relaxed_in": "PBE", "starting_structure": "a measured one from the Crystallography Open Database", "before_relaxation": {"space_group": "Aea2", "cell": {"a": 13.64, "b": 13.983, "c": 14.166}, "sites": [["Sm", "8b", 0.101, 0.1722, 0], ["Sm", "8b", 0.1038, 0.1119, 0.4441], ["Sm", "8b", 0.1811, 0.1655, 0.7157], ["Sm", "8b", 0.1855, 0.391, 0.4881], ["Ga", "8b", 0.0925, 0.395, 0.2263], ["Sb", "8b", 0.1131, 0.421, 0.7585], ["S", "4a", 0, 0, 0.0058], ["S", "4a", 0, 0, 0.6374], ["S", "8b", 0.0054, 0.195, 0.8206], ["S", "8b", 0.068, 0.2527, 0.5737], ["S", "8b", 0.0819, 0.0933, 0.2454], ["S", "8b", 0.0998, 0.4109, 0.9306], ["S", "8b", 0.1901, 0.3033, 0.1315], ["S", "8b", 0.1982, 0.4878, 0.3125], ["S", "8b", 0.2464, 0.2344, 0.3826], ["S", "8b", 0.2498, 0.0571, 0.0682]]}}, "measured": ["Measured at an unlisted temperature: a = 13.640 Å, b = 13.983 Å and c = 14.166 Å (Chen et al., Journal of the American Chemical Society, 2011; COD 4105840). The relaxed volume is 3.5% larger. In the measured cell, the relaxed fractional coordinates put every atom within 0.11 Å of its measured place."], "notes_on_the_results": {"notes": ["Relaxed Sm₄GaSbS₉: space group Aea2, 60 atoms in the primitive cell, 23.30 Å³ per atom, 5.14 g/cm³", "Neighbours: Sm1 has 7 S (6 at 2.77 to 2.92 and 1 at 3.44 Å) [1 more S at 3.88 Å]. Sm2 has 7 S (6 at 2.75 to 2.85 and 1 at 3.42 Å) [2 more S at 3.70 to 3.78 Å]. Sm3 has 8 S (6 at 2.77 to 2.90 and 2 at 3.42 to 3.64 Å). Sm4 has 7 S at 2.75 to 3.04 Å [1 more S at 3.85 Å]. Ga has 4 S (1 at 2.30, 2 at 2.32 and 1 at 2.34 Å) [GaS₄ tetrahedron, angles 105 to 113°]. Sb has 4 S (2 at 2.48, 1 at 2.68 and 1 at 2.84 Å) [SbS₄, all to one side, with angles of 81 to 160°]. S1 has 4 Sm (2 at 2.80 and 2 at 3.00 Å). S2 has 2 Ga at 2.34 Å (112° apart) and 4 Sm (2 at 3.42 and 2 at 3.64 Å). S3 has 1 Ga at 2.30 Å and 2 Sm at 2.84 and 2.89 Å. S4 and S9 have 4 Sm at 2.75 to 2.88 Å. S5 has 2 Sb at 2.48 and 2.68 Å and 2 Sm at 2.85 and 3.42 Å. S6 has 1 Sb at 2.48 Å and 4 Sm (3 at 2.83 to 3.04 and 1 at 3.44 Å). S7 has 1 Ga at 2.32 Å and 3 Sm (1 at 2.87, 1 at 2.92 and 1 at 2.95 Å). S8 has 1 Ga at 2.32 Å, 1 Sb at 2.84 Å and 2 Sm at 2.88 and 2.90 Å. S10 has 4 Sm (1 at 2.75, 1 at 2.77 and 2 at 2.78 Å). The shortest Sm–Sb distance is 3.77 Å, Sb–Sb 3.84 Å, Sm–Ga 3.89 Å and Ga–Ga 3.89 Å.", "Formation energy: −1.557 eV per atom, from rhombohedral Sm (space group R-3m), α-Ga (space group Cmce), rhombohedral Sb (space group R-3m) and orthorhombic S₈ (space group Fddd).", "Magnetism: no moments survive from a start with parallel spins. Sm's 4f moment is left out, since its 4f electrons are held in the core.", "Band gap (PBE): 2.18 eV, indirect, from a point near k = (0.33, 0, 0) to the zone-boundary point k = (0, 0, 1). The least direct gap is 2.22 eV, at the zone-boundary point k = (0, 0, 1). Here k is in the reciprocal axes of the conventional cell."]}, "run_times": {"this_calculation": ["The learned potential PET-OMat, first guess at the structure, which DFT may not use (60 atoms): 10 s on 4 vCPUs (AMD EPYC).", "Our DFT code, PBE single point, 2 runs (60 atoms): 42 s (8 k-points, spin-polarised) and 71 s (32 k-points) on 16 vCPUs.", "Our DFT code, PBE relaxation (60 atoms, 8 k-points, 8 steps): 4.6 min on 16 vCPUs (Intel Xeon).", "Our DFT code, PBE single point with band energies, 3 runs (60 atoms, 8 k-points): from 2.3 min (bands at 27 k-points) to 4.5 min (bands at 26 k-points) on 16 vCPUs, summing to 11 min.", "Together these used 4.7 vCPU-hours."]}}